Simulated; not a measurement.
{"material": "amorphous Si₀.₈Nb₀.₂O₂.₁ on 4H-SiC", "family": "amorphous insulators on GaN and silicon carbide", "design": {"channel": "4H-SiC", "host": "Si", "guest": "Nb", "share": 0.2, "nitrogen": 0}, "what": "one cell of amorphous Si₀.₈Nb₀.₂O₂.₁", "formula": "Nb8O84Si32", "method": "Quenched from the melt with the learned potential PET-MAD, which also gave the vibrations, and relaxed with its cell in r²SCAN (our DFT code). The gap with vibrations is from one snapshot, so its difference from the gap at rest is noisy. A gap is at Γ. It passes over one filled level for every 20 anions, and up to as many empty ones that are spread over fewer than ten atoms. The optical permittivity is from r²SCAN in VASP.", "check_against_measurements": {"summary": "Barriers for holes were compared with 18 photoemission values from three groups, mostly of simple oxides on GaN. A change of insulator within one group's values was 0.63 eV off, against 1.03 eV for predicting no change, but among the metal oxides alone it was hardly better than predicting no change. Barriers for electrons failed the same check (1.6 eV off, no better than no change), and oxynitrides, the interface's own dipole and the other properties are unchecked.", "properties": {"barrier for holes": {"bar": "missed, with an error in a change of 0.63 eV, where 0.5 was allowed and predicting no change gives 1.03", "least_change_taken_as_resolved": "0.65 eV"}}, "failed": {"barrier for electrons": "an error in a change of 1.63 eV, against a bar of 0.50 and 1.60 for predicting no change"}}, "known_limit": "Against 12 measured cases on GaN and SiC, ten of this method's conduction edges were within about 0.8 eV, as often high as low. MgO's was about 3 eV too low, and that of an oxide of Al and Ti 1.5 eV too high. So a change in the barrier for electrons between insulators was no better than predicting none.", "caveats": ["By our own rule, a cell is partly crystallised if its cations' strongest Bragg peak is over half a perfect crystal's. Glassy ones have 0.15 to 0.4 of it, and some lie between.", "The hybrid's gaps of these glasses can miss those of real films by about 2 eV either way. Silica's is 9.9 eV against a measured 8.9 (Afanas'ev and Stesmans, 2000), and MgO's barriers on GaN are 2.3 eV for holes and 0.1 for electrons, against a measured 1.2 and 2.8 (Supardan and colleagues, 2019)."], "quench_ps": 13.8, "partly_crystallised": false, "density_g_cm3": 2.607, "optical_permittivity_zz": 2.47, "gap_ev": {"r2scan": 4.638, "hse06": 5.592, "dielectric_dependent_pbe0": 7.887, "dielectric_dependent_pbe0_with_vibrations": 7.846}, "cations": {"Nb": {"anions_around": 5.0, "median_bond_angstrom": 1.92}, "Si": {"anions_around": 4.0, "median_bond_angstrom": 1.619}}, "largest_force_left_ev_angstrom": 0.024, "structure_from_learned_potential": {"lattice_angstrom": [[12.335, 0.0, 0.0], [0.0, 12.335, 0.0], [0.0, 0.0, 12.335]], "sites_fractional": [["O", 0.6772, 0.6848, 0.7924], ["O", 0.3697, 0.7976, 0.3688], ["O", 0.8511, 0.0093, 0.9466], ["O", 0.9135, 0.4664, 0.2507], ["Si", 0.7466, 0.3573, 0.0629], ["O", 0.5218, 0.5992, 0.4282], ["O", 0.8789, 0.0588, 0.7357], ["Si", 0.5876, 0.2166, 0.7198], ["Si", 0.7335, 0.9572, 0.4568], ["O", 0.9777, 0.4852, 0.8859], ["O", 0.0851, 0.0471, 0.2901], ["O", 0.7972, 0.4795, 0.7762], ["Si", 0.6262, 0.5233, 0.4063], ["Nb", 0.9142, 0.755, 0.5129], ["O", 0.0342, 0.2416, 0.4456], ["Si", 0.2531, 0.7223, 0.696], ["O", 0.0265, 0.0165, 0.0718], ["O", 0.3387, 0.7206, 0.1687], ["O", 0.9162, 0.4196, 0.5258], ["Si", 0.0189, 0.7957, 0.7563], ["O", 0.6842, 0.5676, 0.2948], ["O", 0.1526, 0.0924, 0.8204], ["O", 0.6108, 0.6693, 0.1236], ["Si", 0.8645, 0.9613, 0.8247], ["O", 0.5357, 0.1622, 0.8283], ["O", 0.927, 0.6809, 0.2149], ["Nb", 0.1637, 0.0337, 0.138], ["O", 0.9338, 0.2964, 0.7925], ["O", 0.9086, 0.8392, 0.07], ["O", 0.3478, 0.9707, 0.8426], ["O", 0.5801, 0.3473, 0.7362], ["Si", 0.5318, 0.4259, 0.8326], ["Si", 0.4227, 0.8969, 0.7642], ["O", 0.3174, 0.1678, 0.6436], ["O", 0.2494, 0.2017, 0.3661], ["O", 0.8095, 0.3034, 0.1638], ["Nb", 0.1042, 0.1904, 0.3144], ["Si", 0.5787, 0.1913, 0.1172], ["O", 0.6897, 0.8692, 0.173], ["O", 0.1861, 0.3974, 0.3399], ["Si", 0.7259, 0.5722, 0.8438], ["O", 0.6599, 0.8078, 0.9695], ["Si", 0.3484, 0.5091, 0.7052], ["O", 0.4509, 0.5166, 0.7859], ["O", 0.7824, 0.0392, 0.5456], ["O", 0.3879, 0.5418, 0.5839], ["Si", 0.7171, 0.9936, 0.2079], ["O", 0.1399, 0.2747, 0.6607], ["Si", 0.4172, 0.0944, 0.6003], ["O", 0.7164, 0.513, 0.5021], ["Si", 0.6588, 0.8093, 0.8383], ["O", 0.2966, 0.3388, 0.5151], ["Si", 0.2676, 0.2901, 0.6324], ["Si", 0.8935, 0.3366, 0.2559], ["O", 0.006, 0.6486, 0.0223], ["O", 0.6326, 0.0795, 0.1564], ["O", 0.5223, 0.1722, 0.6138], ["O", 0.262, 0.7149, 0.5647], ["O", 0.2884, 0.5847, 0.3714], ["Si", 0.2662, 0.0649, 0.8838], ["Si", 0.9191, 0.2935, 0.4844], ["O", 0.7288, 0.009, 0.3372], ["O", 0.8012, 0.8456, 0.4569], ["O", 0.7102, 0.1775, 0.7028], ["O", 0.5214, 0.4767, 0.1927], ["Si", 0.8457, 0.53, 0.5157], ["O", 0.0052, 0.274, 0.231], ["O", 0.1476, 0.7878, 0.7378], ["O", 0.2048, 0.5337, 0.1736], ["O", 0.9585, 0.8218, 0.6434], ["O", 0.494, 0.8488, 0.1027], ["O", 0.8147, 0.6149, 0.9331], ["O", 0.6111, 0.9336, 0.4974], ["Si", 0.9512, 0.5822, 0.2972], ["Si", 0.631, 0.5507, 0.1751], ["Si", 0.9049, 0.9713, 0.0606], ["O", 0.1075, 0.7807, 0.137], ["O", 0.4702, 0.3451, 0.9169], ["O", 0.2462, 0.6582, 0.9626], ["O", 0.477, 0.1641, 0.0386], ["O", 0.8806, 0.6048, 0.4069], ["O", 0.7093, 0.4776, 0.0993], ["O", 0.6521, 0.2696, 0.0408], ["Nb", 0.3947, 0.855, 0.2224], ["Si", 0.9834, 0.7425, 0.1138], ["O", 0.8782, 0.2185, 0.5826], ["Si", 0.8813, 0.4029, 0.8481], ["Si", 0.2866, 0.3254, 0.3867], ["O", 0.7592, 0.886, 0.7967], ["O", 0.3325, 0.1784, 0.8883], ["O", 0.3579, 0.7868, 0.7412], ["O", 0.235, 0.0243, 0.0041], ["O", 0.3125, 0.3822, 0.7136], ["O", 0.0274, 0.7696, 0.4343], ["O", 0.4648, 0.7777, 0.54], ["O", 0.5047, 0.9279, 0.3075], ["O", 0.076, 0.5772, 0.3326], ["O", 0.4003, 0.0453, 0.4791], ["O", 0.8352, 0.0212, 0.1581], ["O", 0.879, 0.6218, 0.6005], ["Si", 0.454, 0.2141, 0.9193], ["Nb", 0.3804, 0.6552, 0.4785], ["Nb", 0.0795, 0.2324, 0.7965], ["O", 0.9785, 0.685, 0.8119], ["Si", 0.9459, 0.6094, 0.912], ["O", 0.1396, 0.3099, 0.8916], ["O", 0.256, 0.5966, 0.7379], ["O", 0.6261, 0.4986, 0.8894], ["O", 0.1826, 0.1753, 0.1629], ["O", 0.8182, 0.3621, 0.9553], ["O", 0.9788, 0.8955, 0.8321], ["O", 0.5435, 0.2599, 0.2227], ["Si", 0.615, 0.7974, 0.0916], ["Nb", 0.4682, 0.9047, 0.4567], ["O", 0.2826, 0.9515, 0.2051], ["O", 0.5882, 0.3992, 0.3798], ["Nb", 0.2161, 0.669, 0.0973], ["Si", 0.1923, 0.5251, 0.305], ["Si", 0.8112, 0.1228, 0.6412], ["Si", 0.5113, 0.374, 0.2765], ["O", 0.4365, 0.9766, 0.6589], ["O", 0.3897, 0.3626, 0.3199], ["O", 0.5439, 0.8627, 0.8021], ["O", 0.8466, 0.2978, 0.3734]]}, "structure_after_r2scan": {"lattice_angstrom": [[12.562, 0.228, 0.057], [0.228, 11.831, 0.138], [0.057, 0.138, 12.803]], "sites_fractional": [["O", 0.6848, 0.6896, 0.8002], ["O", 0.3812, 0.7985, 0.3622], ["O", 0.8573, 0.0256, 0.9386], ["O", 0.8931, 0.4735, 0.2528], ["Si", 0.7469, 0.3496, 0.0668], ["O", 0.5089, 0.5955, 0.419], ["O", 0.8719, 0.0476, 0.7211], ["Si", 0.5909, 0.2206, 0.724], ["Si", 0.7443, 0.9547, 0.4454], ["O", 0.9745, 0.4707, 0.9043], ["O", 0.0867, 0.0497, 0.2837], ["O", 0.8024, 0.4741, 0.7894], ["Si", 0.6144, 0.5183, 0.3953], ["Nb", 0.9218, 0.7475, 0.5261], ["O", 0.0304, 0.2339, 0.442], ["Si", 0.2524, 0.7279, 0.6938], ["O", 0.0223, 0.0343, 0.0716], ["O", 0.3457, 0.7258, 0.1664], ["O", 0.9065, 0.4173, 0.5092], ["Si", 0.0179, 0.789, 0.7634], ["O", 0.6711, 0.5659, 0.2881], ["O", 0.1644, 0.0969, 0.8188], ["O", 0.6007, 0.67, 0.1197], ["Si", 0.861, 0.9656, 0.8246], ["O", 0.5461, 0.162, 0.8313], ["O", 0.9242, 0.6946, 0.2154], ["Nb", 0.159, 0.0464, 0.1348], ["O", 0.9415, 0.2865, 0.8011], ["O", 0.9161, 0.8465, 0.0584], ["O", 0.3458, 0.9602, 0.8582], ["O", 0.5854, 0.3559, 0.7408], ["Si", 0.5351, 0.434, 0.8341], ["Si", 0.4217, 0.8939, 0.7753], ["O", 0.3185, 0.1626, 0.6349], ["O", 0.2511, 0.1935, 0.3695], ["O", 0.8137, 0.2968, 0.1644], ["Nb", 0.1077, 0.1954, 0.3158], ["Si", 0.5719, 0.187, 0.1157], ["O", 0.6932, 0.8603, 0.1754], ["O", 0.1818, 0.3934, 0.3474], ["Si", 0.7306, 0.5712, 0.852], ["O", 0.661, 0.8143, 0.976], ["Si", 0.3564, 0.5107, 0.7019], ["O", 0.4522, 0.5256, 0.7829], ["O", 0.7569, 0.0429, 0.5394], ["O", 0.3928, 0.5462, 0.5837], ["Si", 0.7205, 0.9897, 0.2042], ["O", 0.148, 0.2875, 0.6547], ["Si", 0.4286, 0.094, 0.6092], ["O", 0.7056, 0.5087, 0.4847], ["Si", 0.6584, 0.8141, 0.8497], ["O", 0.3017, 0.3409, 0.5104], ["Si", 0.2738, 0.2929, 0.6258], ["Si", 0.8886, 0.3366, 0.2556], ["O", 0.999, 0.6398, 0.0316], ["O", 0.6278, 0.0713, 0.1559], ["O", 0.5219, 0.1822, 0.6251], ["O", 0.2635, 0.7265, 0.5667], ["O", 0.2697, 0.59, 0.3831], ["Si", 0.2713, 0.0689, 0.8883], ["Si", 0.9133, 0.2856, 0.4748], ["O", 0.7363, 0.0086, 0.3282], ["O", 0.8428, 0.8643, 0.4505], ["O", 0.711, 0.1809, 0.699], ["O", 0.5163, 0.4746, 0.1892], ["Si", 0.8302, 0.5304, 0.5015], ["O", 0.0073, 0.2858, 0.2366], ["O", 0.1435, 0.7897, 0.7359], ["O", 0.2088, 0.5349, 0.1885], ["O", 0.9485, 0.8059, 0.6585], ["O", 0.4968, 0.8644, 0.1049], ["O", 0.8159, 0.6139, 0.9379], ["O", 0.6321, 0.8941, 0.4694], ["Si", 0.9392, 0.5884, 0.296], ["Si", 0.6239, 0.5475, 0.172], ["Si", 0.9064, 0.9843, 0.0515], ["O", 0.1059, 0.7781, 0.1345], ["O", 0.4739, 0.3503, 0.915], ["O", 0.2469, 0.6454, 0.9762], ["O", 0.4797, 0.161, 0.0329], ["O", 0.8714, 0.6155, 0.4033], ["O", 0.7058, 0.4754, 0.099], ["O", 0.6505, 0.267, 0.0501], ["Nb", 0.3967, 0.864, 0.219], ["Si", 0.9839, 0.7437, 0.1118], ["O", 0.8739, 0.2103, 0.5725], ["Si", 0.883, 0.391, 0.8608], ["Si", 0.2871, 0.321, 0.3885], ["O", 0.7524, 0.8965, 0.8096], ["O", 0.3431, 0.1799, 0.8828], ["O", 0.3551, 0.7888, 0.739], ["O", 0.2313, 0.0417, 0.0059], ["O", 0.328, 0.3779, 0.7049], ["O", 0.0472, 0.7303, 0.4758], ["O", 0.4594, 0.7803, 0.5349], ["O", 0.5003, 0.9422, 0.2986], ["O", 0.0619, 0.5728, 0.3272], ["O", 0.4316, 0.0425, 0.4921], ["O", 0.8296, 0.0242, 0.1457], ["O", 0.8541, 0.615, 0.5931], ["Si", 0.4606, 0.2141, 0.9166], ["Nb", 0.3719, 0.6588, 0.4766], ["Nb", 0.0925, 0.2421, 0.7886], ["O", 0.9896, 0.6742, 0.8258], ["Si", 0.9459, 0.6022, 0.924], ["O", 0.1523, 0.325, 0.8737], ["O", 0.2574, 0.5956, 0.7324], ["O", 0.6266, 0.5028, 0.8916], ["O", 0.181, 0.1897, 0.1665], ["O", 0.8156, 0.3465, 0.9608], ["O", 0.9737, 0.8933, 0.8333], ["O", 0.5265, 0.2508, 0.2174], ["Si", 0.6142, 0.8029, 0.093], ["Nb", 0.485, 0.9004, 0.4435], ["O", 0.2785, 0.9576, 0.1991], ["O", 0.5808, 0.3895, 0.3694], ["Nb", 0.2244, 0.6691, 0.1057], ["Si", 0.1831, 0.5277, 0.3134], ["Si", 0.8031, 0.1177, 0.6321], ["Si", 0.5019, 0.3693, 0.2725], ["O", 0.4444, 0.9831, 0.6816], ["O", 0.383, 0.3648, 0.3185], ["O", 0.5388, 0.8547, 0.8167], ["O", 0.8437, 0.2873, 0.3673]]}, "run_times": ["r²SCAN and HSE06 on the channel's crystal in our DFT code (8 atoms): 8 s on 16 vCPUs (Intel Xeon).", "melt, quench and vibrations of the glass with PET-MAD, 6 runs (124 atoms): 2,899 to 3,081 s each on 4 vCPUs (AMD EPYC).", "r²SCAN relaxation of the glass in our DFT code, 6 runs (124 atoms): 140 to 520 s each on 16 vCPUs (AMD EPYC, Intel Xeon).", "levels of the glass in our DFT code, once with HSE06 and twice with dielectric-dependent PBE0, 6 runs (124 atoms): 265 to 949 s each on 16 vCPUs (AMD EPYC, Intel Xeon).", "melt and quench of the insulator on the channel with PET-MAD, 10 runs (273 atoms): 760 to 2,359 s each on 16 vCPUs (AMD EPYC, Intel Xeon).", "r²SCAN relaxation of the stack in our DFT code, 10 runs (369 atoms): 163 to 709 s each on 16 vCPUs (AMD EPYC, Intel Xeon)."]}